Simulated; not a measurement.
{"material": "amorphous Zr₀.₉Er₀.₁O₁.₆₇N₀.₁₉ on GaN", "family": "amorphous insulators on GaN and silicon carbide", "design": {"channel": "GaN", "host": "Zr", "guest": "Er", "share": 0.1, "nitrogen": 0.1}, "what": "one periodic stack of amorphous Zr₀.₉Er₀.₁O₁.₆₇N₀.₁₉ and GaN(0001), with two interfaces", "formula": "Er4Ga120Zr34H18N128O71", "method": "Quenched from the melt with the learned potential PET-MAD, and partly relaxed in r²SCAN (our DFT code) with the channel's inner planes held. The barriers use this stack's line-up, HSE06 edges for the channel, and dielectric-dependent PBE0 edges for the vibrating glass. The channel is two mirrored halves, whose backs are capped with hydrogen and face each other across a gap.", "check_against_measurements": {"summary": "Barriers for holes were compared with 18 photoemission values from three groups, mostly of simple oxides on GaN. A change of insulator within one group's values was 0.63 eV off, against 1.03 eV for predicting no change, but among the metal oxides alone it was hardly better than predicting no change. Barriers for electrons failed the same check (1.6 eV off, no better than no change), and oxynitrides, the interface's own dipole and the other properties are unchecked.", "properties": {"barrier for holes": {"bar": "missed, with an error in a change of 0.63 eV, where 0.5 was allowed and predicting no change gives 1.03", "least_change_taken_as_resolved": "0.65 eV"}}, "failed": {"barrier for electrons": "an error in a change of 1.63 eV, against a bar of 0.50 and 1.60 for predicting no change"}}, "known_limit": "Against 12 measured cases on GaN and SiC, ten of this method's conduction edges were within about 0.8 eV, as often high as low. MgO's was about 3 eV too low, and that of an oxide of Al and Ti 1.5 eV too high. So a change in the barrier for electrons between insulators was no better than predicting none. Where our DFT code holds a lanthanide's 4f shell in the core, it uses pslibrary's PAW files with an added f projector. That projector was set by agreement with VASP, so a repeat in VASP isn't wholly independent.", "caveats": ["The learned potential treated Er as Y. DFT has Er with its 4f shell in the core, so the edges leave out any 4f levels.", "By our own rule, a cell is partly crystallised if its cations' strongest Bragg peak is over half a perfect crystal's. Glassy ones have 0.15 to 0.4 of it, and some lie between.", "The hybrid's gaps of these glasses can miss those of real films by about 2 eV either way. Silica's is 9.9 eV against a measured 8.9 (Afanas'ev and Stesmans, 2000), and MgO's barriers on GaN are 2.3 eV for holes and 0.1 for electrons, against a measured 1.2 and 2.8 (Supardan and colleagues, 2019)."], "against_photoemission": "This very pair wasn't compared. In the check's ZrO₂ on GaN, the insulator's conduction edge over the channel's valence edge is 0.32 eV below one group's measured value, and the barrier for holes is 0.75 eV above one group's measured value. Nitrogen moves the valence edge, and this design may miss by another amount.", "quench_ps": 13.8, "partly_crystallised": false, "strongest_bragg_peak_of_the_cations": 0.344, "barriers_ev": {"electrons": 0.94, "holes": 0.501}, "r2scan_gap_at_one_k_point_ev": 2.387, "largest_force_left_ev_angstrom": 0.042, "structure_from_learned_potential": {"lattice_angstrom": [[9.567, 5.524, 0.0], [-9.567, 5.524, 0.0], [0.0, 0.0, 46.142]], "sites_fractional": [["Ga", 0.0008, 0.4955, 0.6088], ["Ga", 0.1688, 0.8288, 0.6121], ["Ga", 0.0047, 0.9979, 0.6086], ["Ga", 0.1709, 0.3324, 0.6073], ["Ga", 0.3387, 0.6633, 0.6073], ["Ga", 0.3392, 0.1693, 0.6095], ["Ga", 0.508, 0.5007, 0.609], ["Ga", 0.6709, 0.8337, 0.6065], ["Ga", 0.4993, 0.9997, 0.6065], ["Ga", 0.669, 0.328, 0.6075], ["Ga", 0.8355, 0.667, 0.6069], ["Ga", 0.8347, 0.1636, 0.6078], ["N", 0.1692, 0.6639, 0.5958], ["N", 0.3296, 0.9973, 0.5951], ["N", 0.1714, 0.1664, 0.5946], ["N", 0.3392, 0.4983, 0.5941], ["N", 0.5021, 0.8328, 0.5939], ["N", 0.5038, 0.3323, 0.5943], ["N", 0.6698, 0.6658, 0.5932], ["N", 0.8398, 0.0007, 0.5942], ["N", 0.6688, 0.1627, 0.5934], ["N", 0.8353, 0.4977, 0.5948], ["N", 0.0054, 0.8308, 0.5947], ["N", 0.0023, 0.3317, 0.5945], ["Ga", 0.1669, 0.667, 0.5526], ["Ga", 0.3317, 0.9994, 0.5524], ["Ga", 0.1676, 0.1665, 0.5521], ["Ga", 0.3344, 0.4998, 0.5518], ["Ga", 0.5003, 0.8333, 0.5515], ["Ga", 0.4999, 0.333, 0.552], ["Ga", 0.6667, 0.666, 0.5514], ["Ga", 0.8348, 0.0004, 0.5518], ["Ga", 0.6671, 0.1662, 0.5514], ["Ga", 0.8336, 0.4996, 0.552], ["Ga", 0.0015, 0.8333, 0.5523], ["Ga", 0.0003, 0.3333, 0.5519], ["N", 0.0, 0.5, 0.5379], ["N", 0.1667, 0.8333, 0.5379], ["N", 0.0, 0.0, 0.5379], ["N", 0.1667, 0.3333, 0.5379], ["N", 0.3333, 0.6667, 0.5379], ["N", 0.3333, 0.1667, 0.5379], ["N", 0.5, 0.5, 0.5379], ["N", 0.6667, 0.8333, 0.5379], ["N", 0.5, 0.0, 0.5379], ["N", 0.6667, 0.3333, 0.5379], ["N", 0.8333, 0.6667, 0.5379], ["N", 0.8333, 0.1667, 0.5379], ["Ga", 0.0, 0.5, 0.4955], ["Ga", 0.1667, 0.8333, 0.4955], ["Ga", 0.0, 0.0, 0.4955], ["Ga", 0.1667, 0.3333, 0.4955], ["Ga", 0.3333, 0.6667, 0.4955], ["Ga", 0.3333, 0.1667, 0.4955], ["Ga", 0.5, 0.5, 0.4955], ["Ga", 0.6667, 0.8333, 0.4955], ["Ga", 0.5, 0.0, 0.4955], ["Ga", 0.6667, 0.3333, 0.4955], ["Ga", 0.8333, 0.6667, 0.4955], ["Ga", 0.8333, 0.1667, 0.4955], ["N", 0.1667, 0.6667, 0.4816], ["N", 0.3333, 1.0, 0.4816], ["N", 0.1667, 0.1667, 0.4816], ["N", 0.3333, 0.5, 0.4816], ["N", 0.5, 0.8333, 0.4816], ["N", 0.5, 0.3333, 0.4816], ["N", 0.6667, 0.6667, 0.4816], ["N", 0.8333, 1.0, 0.4816], ["N", 0.6667, 0.1667, 0.4816], ["N", 0.8333, 0.5, 0.4816], ["N", 0.0, 0.8333, 0.4816], ["N", 1.0, 0.3333, 0.4816], ["Ga", 0.1667, 0.6667, 0.4392], ["Ga", 0.3333, 1.0, 0.4392], ["Ga", 0.1667, 0.1667, 0.4392], ["Ga", 0.3333, 0.5, 0.4392], ["Ga", 0.5, 0.8333, 0.4392], ["Ga", 0.5, 0.3333, 0.4392], ["Ga", 0.6667, 0.6667, 0.4392], ["Ga", 0.8333, 1.0, 0.4392], ["Ga", 0.6667, 0.1667, 0.4392], ["Ga", 0.8333, 0.5, 0.4392], ["Ga", 0.0, 0.8333, 0.4392], ["Ga", 1.0, 0.3333, 0.4392], ["N", 0.0, 0.5, 0.4253], ["N", 0.1667, 0.8333, 0.4253], ["N", 0.0, 0.0, 0.4253], ["N", 0.1667, 0.3333, 0.4253], ["N", 0.3333, 0.6667, 0.4253], ["N", 0.3333, 0.1667, 0.4253], ["N", 0.5, 0.5, 0.4253], ["N", 0.6667, 0.8333, 0.4253], ["N", 0.5, 0.0, 0.4253], ["N", 0.6667, 0.3333, 0.4253], ["N", 0.8333, 0.6667, 0.4253], ["N", 0.8333, 0.1667, 0.4253], ["Ga", 0.0, 0.5, 0.3829], ["Ga", 0.1667, 0.8333, 0.3829], ["Ga", 0.0, 0.0, 0.3829], ["Ga", 0.1667, 0.3333, 0.3829], ["Ga", 0.3333, 0.6667, 0.3829], ["Ga", 0.3333, 0.1667, 0.3829], ["Ga", 0.5, 0.5, 0.3829], ["Ga", 0.6667, 0.8333, 0.3829], ["Ga", 0.5, 0.0, 0.3829], ["Ga", 0.6667, 0.3333, 0.3829], ["Ga", 0.8333, 0.6667, 0.3829], ["Ga", 0.8333, 0.1667, 0.3829], ["N", 0.1667, 0.6667, 0.369], ["N", 0.3333, 1.0, 0.369], ["N", 0.1667, 0.1667, 0.369], ["N", 0.3333, 0.5, 0.369], ["N", 0.5, 0.8333, 0.369], ["N", 0.5, 0.3333, 0.369], ["N", 0.6667, 0.6667, 0.369], ["N", 0.8333, 1.0, 0.369], ["N", 0.6667, 0.1667, 0.369], ["N", 0.8333, 0.5, 0.369], ["N", 0.0, 0.8333, 0.369], ["N", 1.0, 0.3333, 0.369], ["H", 0.3333, 1.0, 0.3469], ["H", 0.1667, 0.1667, 0.3469], ["H", 0.3333, 0.5, 0.3469], ["H", 0.5, 0.8333, 0.3469], ["H", 0.6667, 0.6667, 0.3469], ["H", 0.6667, 0.1667, 0.3469], ["H", 0.8333, 0.5, 0.3469], ["H", 0.0, 0.8333, 0.3469], ["H", 1.0, 0.3333, 0.3469], ["Ga", 0.9959, 0.5002, 0.9978], ["Ga", 0.1603, 0.8284, 0.0005], ["Ga", 0.9962, 0.9951, 0.9998], ["Ga", 0.1709, 0.3315, 0.9999], ["Ga", 0.3277, 0.6625, 0.0004], ["Ga", 0.3264, 0.157, 0.0025], ["Ga", 0.4977, 0.497, 0.0011], ["Ga", 0.6655, 0.8297, 0.0002], ["Ga", 0.4957, 0.9971, 0.0008], ["Ga", 0.6605, 0.3286, 0.9996], ["Ga", 0.828, 0.6624, 0.0006], ["Ga", 0.8371, 0.1694, 0.9964], ["N", 0.1612, 0.6628, 0.0135], ["N", 0.3283, 0.9922, 0.0149], ["N", 0.162, 0.1616, 0.0147], ["N", 0.3326, 0.499, 0.014], ["N", 0.498, 0.8306, 0.0135], ["N", 0.4947, 0.3277, 0.014], ["N", 0.6636, 0.6636, 0.0144], ["N", 0.8301, 0.9998, 0.0127], ["N", 0.6664, 0.1632, 0.0126], ["N", 0.8282, 0.4956, 0.0135], ["N", 0.9947, 0.8292, 0.014], ["N", 0.0033, 0.3363, 0.0124], ["Ga", 0.1655, 0.6656, 0.056], ["Ga", 0.3328, 0.9986, 0.0569], ["Ga", 0.1657, 0.1661, 0.0567], ["Ga", 0.333, 0.4997, 0.0564], ["Ga", 0.5, 0.833, 0.0561], ["Ga", 0.5, 0.3328, 0.0564], ["Ga", 0.6666, 0.6666, 0.0566], ["Ga", 0.833, 0.0008, 0.0555], ["Ga", 0.6675, 0.1663, 0.0555], ["Ga", 0.8332, 0.4994, 0.0559], ["Ga", 0.9995, 0.8332, 0.0563], ["Ga", 0.0003, 0.3339, 0.0552], ["N", 0.0, 0.5, 0.0702], ["N", 0.1667, 0.8333, 0.0702], ["N", 0.0, 0.0, 0.0702], ["N", 0.1667, 0.3333, 0.0702], ["N", 0.3333, 0.6667, 0.0702], ["N", 0.3333, 0.1667, 0.0702], ["N", 0.5, 0.5, 0.0702], ["N", 0.6667, 0.8333, 0.0702], ["N", 0.5, 0.0, 0.0702], ["N", 0.6667, 0.3333, 0.0702], ["N", 0.8333, 0.6667, 0.0702], ["N", 0.8333, 0.1667, 0.0702], ["Ga", 0.0, 0.5, 0.1126], ["Ga", 0.1667, 0.8333, 0.1126], ["Ga", 0.0, 0.0, 0.1126], ["Ga", 0.1667, 0.3333, 0.1126], ["Ga", 0.3333, 0.6667, 0.1126], ["Ga", 0.3333, 0.1667, 0.1126], ["Ga", 0.5, 0.5, 0.1126], ["Ga", 0.6667, 0.8333, 0.1126], ["Ga", 0.5, 0.0, 0.1126], ["Ga", 0.6667, 0.3333, 0.1126], ["Ga", 0.8333, 0.6667, 0.1126], ["Ga", 0.8333, 0.1667, 0.1126], ["N", 0.1667, 0.6667, 0.1264], ["N", 0.3333, 1.0, 0.1264], ["N", 0.1667, 0.1667, 0.1264], ["N", 0.3333, 0.5, 0.1264], ["N", 0.5, 0.8333, 0.1264], ["N", 0.5, 0.3333, 0.1264], ["N", 0.6667, 0.6667, 0.1264], ["N", 0.8333, 1.0, 0.1264], ["N", 0.6667, 0.1667, 0.1264], ["N", 0.8333, 0.5, 0.1264], ["N", 0.0, 0.8333, 0.1264], ["N", 1.0, 0.3333, 0.1264], ["Ga", 0.1667, 0.6667, 0.1689], ["Ga", 0.3333, 1.0, 0.1689], ["Ga", 0.1667, 0.1667, 0.1689], ["Ga", 0.3333, 0.5, 0.1689], ["Ga", 0.5, 0.8333, 0.1689], ["Ga", 0.5, 0.3333, 0.1689], ["Ga", 0.6667, 0.6667, 0.1689], ["Ga", 0.8333, 1.0, 0.1689], ["Ga", 0.6667, 0.1667, 0.1689], ["Ga", 0.8333, 0.5, 0.1689], ["Ga", 0.0, 0.8333, 0.1689], ["Ga", 1.0, 0.3333, 0.1689], ["N", 0.0, 0.5, 0.1827], ["N", 0.1667, 0.8333, 0.1827], ["N", 0.0, 0.0, 0.1827], ["N", 0.1667, 0.3333, 0.1827], ["N", 0.3333, 0.6667, 0.1827], ["N", 0.3333, 0.1667, 0.1827], ["N", 0.5, 0.5, 0.1827], ["N", 0.6667, 0.8333, 0.1827], ["N", 0.5, 0.0, 0.1827], ["N", 0.6667, 0.3333, 0.1827], ["N", 0.8333, 0.6667, 0.1827], ["N", 0.8333, 0.1667, 0.1827], ["Ga", 0.0, 0.5, 0.2251], ["Ga", 0.1667, 0.8333, 0.2251], ["Ga", 0.0, 0.0, 0.2251], ["Ga", 0.1667, 0.3333, 0.2251], ["Ga", 0.3333, 0.6667, 0.2251], ["Ga", 0.3333, 0.1667, 0.2251], ["Ga", 0.5, 0.5, 0.2251], ["Ga", 0.6667, 0.8333, 0.2251], ["Ga", 0.5, 0.0, 0.2251], ["Ga", 0.6667, 0.3333, 0.2251], ["Ga", 0.8333, 0.6667, 0.2251], ["Ga", 0.8333, 0.1667, 0.2251], ["N", 0.1667, 0.6667, 0.239], ["N", 0.3333, 1.0, 0.239], ["N", 0.1667, 0.1667, 0.239], ["N", 0.3333, 0.5, 0.239], ["N", 0.5, 0.8333, 0.239], ["N", 0.5, 0.3333, 0.239], ["N", 0.6667, 0.6667, 0.239], ["N", 0.8333, 1.0, 0.239], ["N", 0.6667, 0.1667, 0.239], ["N", 0.8333, 0.5, 0.239], ["N", 0.0, 0.8333, 0.239], ["N", 1.0, 0.3333, 0.239], ["H", 0.3333, 1.0, 0.2611], ["H", 0.1667, 0.1667, 0.2611], ["H", 0.3333, 0.5, 0.2611], ["H", 0.5, 0.8333, 0.2611], ["H", 0.6667, 0.6667, 0.2611], ["H", 0.6667, 0.1667, 0.2611], ["H", 0.8333, 0.5, 0.2611], ["H", 0.0, 0.8333, 0.2611], ["H", 1.0, 0.3333, 0.2611], ["O", 0.4038, 0.3786, 0.7018], ["O", 0.7032, 0.1854, 0.9013], ["Zr", 0.3481, 0.4876, 0.6726], ["O", 0.4121, 0.1506, 0.9112], ["Zr", 0.4788, 0.8066, 0.9394], ["O", 0.8296, 0.2606, 0.7029], ["O", 0.1378, 0.8165, 0.9044], ["Zr", 0.5263, 0.1517, 0.8757], ["O", 0.3368, 0.768, 0.7149], ["O", 0.9622, 0.9147, 0.7637], ["Zr", 0.6471, 0.6418, 0.9321], ["N", 0.5821, 0.9394, 0.6911], ["O", 0.3234, 0.1307, 0.9624], ["O", 0.8307, 0.8184, 0.7038], ["Zr", 0.1404, 0.4685, 0.8514], ["O", 0.0194, 0.1852, 0.7605], ["O", 0.1646, 0.8352, 0.8218], ["O", 0.843, 0.6503, 0.8448], ["N", 0.8008, 0.1419, 0.7935], ["Er", 0.2144, 0.3365, 0.7812], ["Zr", 0.9593, 0.0044, 0.7225], ["O", 0.4072, 0.8886, 0.905], ["O", 0.3114, 0.6797, 0.8596], ["O", 0.818, 0.6681, 0.9598], ["Zr", 0.4753, 0.4126, 0.8652], ["O", 0.264, 0.387, 0.8604], ["Zr", 0.5189, 0.7502, 0.8692], ["O", 0.643, 0.7988, 0.9597], ["O", 0.5678, 0.0372, 0.7508], ["Zr", 0.6583, 0.1341, 0.6758], ["O", 0.2119, 0.2245, 0.9093], ["O", 0.6592, 0.1195, 0.8461], ["O", 0.8251, 0.8684, 0.8164], ["O", 0.9753, 0.4319, 0.7503], ["Zr", 0.821, 0.4949, 0.7371], ["O", 0.8699, 0.5052, 0.9068], ["O", 0.4634, 0.9707, 0.9602], ["Zr", 0.3741, 0.3003, 0.9374], ["O", 0.4854, 0.1681, 0.8009], ["N", 0.6209, 0.3492, 0.8586], ["Zr", 0.3869, 0.8258, 0.6727], ["O", 0.4855, 0.0008, 0.6465], ["O", 0.3516, 0.1806, 0.6511], ["O", 0.9568, 0.11, 0.8969], ["Zr", 0.3107, 0.9668, 0.934], ["O", 0.9864, 0.4876, 0.6501], ["Er", 0.7665, 0.7287, 0.7778], ["O", 0.945, 0.353, 0.8698], ["O", 0.359, 0.6623, 0.6484], ["Zr", 0.1837, 0.0077, 0.6703], ["O", 0.7782, 0.0003, 0.7366], ["Zr", 0.1066, 0.8475, 0.7494], ["Zr", 0.5431, 0.3465, 0.6746], ["Zr", 0.1699, 0.5802, 0.7335], ["O", 0.5046, 0.4857, 0.9608], ["O", 0.8201, 0.7282, 0.904], ["O", 0.0614, 0.6084, 0.8525], ["Zr", 0.8198, 0.1355, 0.8714], ["O", 0.8462, 0.4253, 0.818], ["O", 0.0327, 0.1703, 0.6967], ["Er", 0.4668, 0.1717, 0.751], ["O", 0.9941, 0.0006, 0.9599], ["N", 0.8789, 0.2097, 0.9557], ["O", 0.1654, 0.4804, 0.6949], ["Zr", 0.1381, 0.1607, 0.8671], ["N", 0.1693, 0.8165, 0.6559], ["O", 0.7494, 0.5015, 0.6945], ["O", 0.5579, 0.612, 0.8504], ["O", 0.0342, 0.9979, 0.6477], ["Zr", 0.5566, 0.8727, 0.7327], ["O", 0.7077, 0.307, 0.7602], ["Zr", 0.9705, 0.6822, 0.9329], ["O", 0.0542, 0.9523, 0.8623], ["Zr", 0.824, 0.1969, 0.7507], ["O", 0.7203, 0.9115, 0.8674], ["O", 0.9791, 0.1631, 0.8415], ["O", 0.3383, 0.1977, 0.8547], ["O", 0.2064, 0.3116, 0.9606], ["O", 0.5112, 0.6468, 0.6998], ["Zr", 0.8368, 0.4797, 0.8618], ["O", 0.5321, 0.1933, 0.7014], ["Er", 0.0458, 0.6137, 0.8018], ["O", 0.6656, 0.534, 0.7495], ["Zr", 0.22, 0.8047, 0.8651], ["N", 0.5206, 0.5037, 0.6502], ["O", 0.1751, 0.3484, 0.6476], ["Zr", 0.6929, 0.7086, 0.673], ["N", 0.1341, 0.9688, 0.7135], ["Zr", 0.9365, 0.0646, 0.8005], ["O", 0.6568, 0.3188, 0.9594], ["O", 0.2633, 0.0051, 0.771], ["Zr", 0.4796, 0.5181, 0.7383], ["Zr", 0.9694, 0.6331, 0.6716], ["O", 0.2941, 0.5127, 0.7506], ["O", 0.9687, 0.5196, 0.9576], ["Zr", 0.0265, 0.1633, 0.9388], ["Zr", 0.284, 0.0477, 0.8155], ["O", 0.378, 0.9889, 0.8514], ["O", 0.8332, 0.1755, 0.6482], ["N", 0.5206, 0.6958, 0.9087], ["O", 0.5799, 0.7205, 0.7577], ["O", 0.1426, 0.824, 0.9599], ["O", 0.521, 0.4452, 0.9071], ["O", 0.0188, 0.6459, 0.7147], ["O", 0.1449, 0.4694, 0.8097], ["O", 0.9206, 0.6567, 0.7683], ["Zr", 0.0004, 0.3033, 0.6756], ["Zr", 0.692, 0.2336, 0.8086], ["O", 0.3247, 0.6661, 0.9604], ["O", 0.6541, 0.2972, 0.6473], ["O", 0.6855, 0.8314, 0.6456], ["O", 0.1576, 0.1402, 0.81], ["Zr", 0.806, 0.3289, 0.9361], ["Zr", 0.8517, 0.8166, 0.8616], ["O", 0.8404, 0.674, 0.6478], ["O", 0.1846, 0.7192, 0.7644], ["O", 0.3931, 0.3363, 0.7623]]}, "structure_after_r2scan": {"lattice_angstrom": [[9.567, 5.524, 0.0], [-9.567, 5.524, 0.0], [0.0, 0.0, 46.142]], "sites_fractional": [["Ga", 0.0002, 0.4992, 0.6082], ["Ga", 0.1698, 0.8349, 0.6113], ["Ga", 0.0022, 0.0001, 0.6084], ["Ga", 0.1687, 0.335, 0.6074], ["Ga", 0.3369, 0.6666, 0.6073], ["Ga", 0.3371, 0.172, 0.6095], ["Ga", 0.505, 0.5031, 0.6092], ["Ga", 0.6689, 0.8356, 0.6073], ["Ga", 0.4998, 0.0039, 0.6064], ["Ga", 0.6671, 0.3319, 0.6084], ["Ga", 0.8338, 0.6693, 0.6073], ["Ga", 0.8328, 0.1671, 0.6082], ["N", 0.1685, 0.668, 0.5954], ["N", 0.3305, 0.0019, 0.5948], ["N", 0.1694, 0.1687, 0.5947], ["N", 0.3368, 0.501, 0.594], ["N", 0.5013, 0.8359, 0.594], ["N", 0.5021, 0.3349, 0.5945], ["N", 0.6687, 0.6683, 0.5935], ["N", 0.8372, 0.0032, 0.5945], ["N", 0.6684, 0.1678, 0.5935], ["N", 0.8336, 0.5004, 0.5948], ["N", 0.0038, 0.8334, 0.5946], ["N", 0.0005, 0.334, 0.5943], ["Ga", 0.1669, 0.6676, 0.5525], ["Ga", 0.3318, 0.0001, 0.5523], ["Ga", 0.1674, 0.1669, 0.5522], ["Ga", 0.3342, 0.5001, 0.5519], ["Ga", 0.5003, 0.8337, 0.5517], ["Ga", 0.5, 0.3334, 0.5522], ["Ga", 0.6667, 0.6664, 0.5517], ["Ga", 0.8343, 0.0007, 0.5521], ["Ga", 0.6671, 0.1671, 0.5516], ["Ga", 0.833, 0.4999, 0.5521], ["Ga", 0.0011, 0.8334, 0.5523], ["Ga", 0.0, 0.3334, 0.5519], ["N", 0.0, 0.5, 0.5379], ["N", 0.1667, 0.8333, 0.5379], ["N", 0.0, 0.0, 0.5379], ["N", 0.1667, 0.3333, 0.5379], ["N", 0.3333, 0.6667, 0.5379], ["N", 0.3333, 0.1667, 0.5379], ["N", 0.5, 0.5, 0.5379], ["N", 0.6667, 0.8333, 0.5379], ["N", 0.5, 0.0, 0.5379], ["N", 0.6667, 0.3333, 0.5379], ["N", 0.8333, 0.6667, 0.5379], ["N", 0.8333, 0.1667, 0.5379], ["Ga", 0.0, 0.5, 0.4955], ["Ga", 0.1667, 0.8333, 0.4955], ["Ga", 0.0, 0.0, 0.4955], ["Ga", 0.1667, 0.3333, 0.4955], ["Ga", 0.3333, 0.6667, 0.4955], ["Ga", 0.3333, 0.1667, 0.4955], ["Ga", 0.5, 0.5, 0.4955], ["Ga", 0.6667, 0.8333, 0.4955], ["Ga", 0.5, 0.0, 0.4955], ["Ga", 0.6667, 0.3333, 0.4955], ["Ga", 0.8333, 0.6667, 0.4955], ["Ga", 0.8333, 0.1667, 0.4955], ["N", 0.1667, 0.6667, 0.4816], ["N", 0.3333, 1.0, 0.4816], ["N", 0.1667, 0.1667, 0.4816], ["N", 0.3333, 0.5, 0.4816], ["N", 0.5, 0.8333, 0.4816], ["N", 0.5, 0.3333, 0.4816], ["N", 0.6667, 0.6667, 0.4816], ["N", 0.8333, 1.0, 0.4816], ["N", 0.6667, 0.1667, 0.4816], ["N", 0.8333, 0.5, 0.4816], ["N", 0.0, 0.8333, 0.4816], ["N", 1.0, 0.3333, 0.4816], ["Ga", 0.1667, 0.6667, 0.4392], ["Ga", 0.3333, 1.0, 0.4392], ["Ga", 0.1667, 0.1667, 0.4392], ["Ga", 0.3333, 0.5, 0.4392], ["Ga", 0.5, 0.8333, 0.4392], ["Ga", 0.5, 0.3333, 0.4392], ["Ga", 0.6667, 0.6667, 0.4392], ["Ga", 0.8333, 1.0, 0.4392], ["Ga", 0.6667, 0.1667, 0.4392], ["Ga", 0.8333, 0.5, 0.4392], ["Ga", 0.0, 0.8333, 0.4392], ["Ga", 1.0, 0.3333, 0.4392], ["N", 0.0, 0.5, 0.4253], ["N", 0.1667, 0.8333, 0.4253], ["N", 0.0, 0.0, 0.4253], ["N", 0.1667, 0.3333, 0.4253], ["N", 0.3333, 0.6667, 0.4253], ["N", 0.3333, 0.1667, 0.4253], ["N", 0.5, 0.5, 0.4253], ["N", 0.6667, 0.8333, 0.4253], ["N", 0.5, 0.0, 0.4253], ["N", 0.6667, 0.3333, 0.4253], ["N", 0.8333, 0.6667, 0.4253], ["N", 0.8333, 0.1667, 0.4253], ["Ga", 0.0, 0.5, 0.3829], ["Ga", 0.1667, 0.8333, 0.3829], ["Ga", 0.0, 0.0, 0.3829], ["Ga", 0.1667, 0.3333, 0.3829], ["Ga", 0.3333, 0.6667, 0.3829], ["Ga", 0.3333, 0.1667, 0.3829], ["Ga", 0.5, 0.5, 0.3829], ["Ga", 0.6667, 0.8333, 0.3829], ["Ga", 0.5, 0.0, 0.3829], ["Ga", 0.6667, 0.3333, 0.3829], ["Ga", 0.8333, 0.6667, 0.3829], ["Ga", 0.8333, 0.1667, 0.3829], ["N", 0.1667, 0.6667, 0.369], ["N", 0.3333, 1.0, 0.369], ["N", 0.1667, 0.1667, 0.369], ["N", 0.3333, 0.5, 0.369], ["N", 0.5, 0.8333, 0.369], ["N", 0.5, 0.3333, 0.369], ["N", 0.6667, 0.6667, 0.369], ["N", 0.8333, 1.0, 0.369], ["N", 0.6667, 0.1667, 0.369], ["N", 0.8333, 0.5, 0.369], ["N", 0.0, 0.8333, 0.369], ["N", 1.0, 0.3333, 0.369], ["H", 0.3333, 1.0, 0.3469], ["H", 0.1667, 0.1667, 0.3469], ["H", 0.3333, 0.5, 0.3469], ["H", 0.5, 0.8333, 0.3469], ["H", 0.6667, 0.6667, 0.3469], ["H", 0.6667, 0.1667, 0.3469], ["H", 0.8333, 0.5, 0.3469], ["H", 0.0, 0.8333, 0.3469], ["H", 1.0, 0.3333, 0.3469], ["Ga", 0.9977, 0.5035, 0.9973], ["Ga", 0.1631, 0.8318, 0.9998], ["Ga", 0.9975, 0.9978, 0.9996], ["Ga", 0.1714, 0.3332, 0.9996], ["Ga", 0.3276, 0.6629, 0.0008], ["Ga", 0.3284, 0.1597, 0.0017], ["Ga", 0.4992, 0.4984, 0.0009], ["Ga", 0.6672, 0.8312, 0.0009], ["Ga", 0.4967, 0.9995, 0.0012], ["Ga", 0.6626, 0.3311, 0.9996], ["Ga", 0.8295, 0.6643, 0.0003], ["Ga", 0.8378, 0.1726, 0.9958], ["N", 0.1621, 0.6655, 0.0136], ["N", 0.3293, 0.9951, 0.0149], ["N", 0.1637, 0.1636, 0.0144], ["N", 0.3337, 0.4996, 0.0141], ["N", 0.4988, 0.8318, 0.0137], ["N", 0.4964, 0.3294, 0.014], ["N", 0.6652, 0.6647, 0.0146], ["N", 0.8317, 0.0027, 0.0127], ["N", 0.6679, 0.1657, 0.0127], ["N", 0.8302, 0.498, 0.0135], ["N", 0.9966, 0.8315, 0.0137], ["N", 0.0045, 0.3389, 0.0121], ["Ga", 0.1652, 0.666, 0.0559], ["Ga", 0.3325, 0.999, 0.0568], ["Ga", 0.166, 0.1663, 0.0564], ["Ga", 0.3331, 0.4996, 0.0563], ["Ga", 0.4999, 0.8331, 0.0561], ["Ga", 0.5, 0.3328, 0.0563], ["Ga", 0.6668, 0.6664, 0.0566], ["Ga", 0.8334, 0.0015, 0.0554], ["Ga", 0.6679, 0.1668, 0.0555], ["Ga", 0.8334, 0.4998, 0.0558], ["Ga", 0.9996, 0.8334, 0.056], ["Ga", 0.0006, 0.3345, 0.055], ["N", 0.0, 0.5, 0.0702], ["N", 0.1667, 0.8333, 0.0702], ["N", 0.0, 0.0, 0.0702], ["N", 0.1667, 0.3333, 0.0702], ["N", 0.3333, 0.6667, 0.0702], ["N", 0.3333, 0.1667, 0.0702], ["N", 0.5, 0.5, 0.0702], ["N", 0.6667, 0.8333, 0.0702], ["N", 0.5, 0.0, 0.0702], ["N", 0.6667, 0.3333, 0.0702], ["N", 0.8333, 0.6667, 0.0702], ["N", 0.8333, 0.1667, 0.0702], ["Ga", 0.0, 0.5, 0.1126], ["Ga", 0.1667, 0.8333, 0.1126], ["Ga", 0.0, 0.0, 0.1126], ["Ga", 0.1667, 0.3333, 0.1126], ["Ga", 0.3333, 0.6667, 0.1126], ["Ga", 0.3333, 0.1667, 0.1126], ["Ga", 0.5, 0.5, 0.1126], ["Ga", 0.6667, 0.8333, 0.1126], ["Ga", 0.5, 0.0, 0.1126], ["Ga", 0.6667, 0.3333, 0.1126], ["Ga", 0.8333, 0.6667, 0.1126], ["Ga", 0.8333, 0.1667, 0.1126], ["N", 0.1667, 0.6667, 0.1264], ["N", 0.3333, 1.0, 0.1264], ["N", 0.1667, 0.1667, 0.1264], ["N", 0.3333, 0.5, 0.1264], ["N", 0.5, 0.8333, 0.1264], ["N", 0.5, 0.3333, 0.1264], ["N", 0.6667, 0.6667, 0.1264], ["N", 0.8333, 1.0, 0.1264], ["N", 0.6667, 0.1667, 0.1264], ["N", 0.8333, 0.5, 0.1264], ["N", 0.0, 0.8333, 0.1264], ["N", 1.0, 0.3333, 0.1264], ["Ga", 0.1667, 0.6667, 0.1689], ["Ga", 0.3333, 1.0, 0.1689], ["Ga", 0.1667, 0.1667, 0.1689], ["Ga", 0.3333, 0.5, 0.1689], ["Ga", 0.5, 0.8333, 0.1689], ["Ga", 0.5, 0.3333, 0.1689], ["Ga", 0.6667, 0.6667, 0.1689], ["Ga", 0.8333, 1.0, 0.1689], ["Ga", 0.6667, 0.1667, 0.1689], ["Ga", 0.8333, 0.5, 0.1689], ["Ga", 0.0, 0.8333, 0.1689], ["Ga", 1.0, 0.3333, 0.1689], ["N", 0.0, 0.5, 0.1827], ["N", 0.1667, 0.8333, 0.1827], ["N", 0.0, 0.0, 0.1827], ["N", 0.1667, 0.3333, 0.1827], ["N", 0.3333, 0.6667, 0.1827], ["N", 0.3333, 0.1667, 0.1827], ["N", 0.5, 0.5, 0.1827], ["N", 0.6667, 0.8333, 0.1827], ["N", 0.5, 0.0, 0.1827], ["N", 0.6667, 0.3333, 0.1827], ["N", 0.8333, 0.6667, 0.1827], ["N", 0.8333, 0.1667, 0.1827], ["Ga", 0.0, 0.5, 0.2251], ["Ga", 0.1667, 0.8333, 0.2251], ["Ga", 0.0, 0.0, 0.2251], ["Ga", 0.1667, 0.3333, 0.2251], ["Ga", 0.3333, 0.6667, 0.2251], ["Ga", 0.3333, 0.1667, 0.2251], ["Ga", 0.5, 0.5, 0.2251], ["Ga", 0.6667, 0.8333, 0.2251], ["Ga", 0.5, 0.0, 0.2251], ["Ga", 0.6667, 0.3333, 0.2251], ["Ga", 0.8333, 0.6667, 0.2251], ["Ga", 0.8333, 0.1667, 0.2251], ["N", 0.1667, 0.6667, 0.239], ["N", 0.3333, 1.0, 0.239], ["N", 0.1667, 0.1667, 0.239], ["N", 0.3333, 0.5, 0.239], ["N", 0.5, 0.8333, 0.239], ["N", 0.5, 0.3333, 0.239], ["N", 0.6667, 0.6667, 0.239], ["N", 0.8333, 1.0, 0.239], ["N", 0.6667, 0.1667, 0.239], ["N", 0.8333, 0.5, 0.239], ["N", 0.0, 0.8333, 0.239], ["N", 1.0, 0.3333, 0.239], ["H", 0.3333, 1.0, 0.2611], ["H", 0.1667, 0.1667, 0.2611], ["H", 0.3333, 0.5, 0.2611], ["H", 0.5, 0.8333, 0.2611], ["H", 0.6667, 0.6667, 0.2611], ["H", 0.6667, 0.1667, 0.2611], ["H", 0.8333, 0.5, 0.2611], ["H", 0.0, 0.8333, 0.2611], ["H", 1.0, 0.3333, 0.2611], ["O", 0.39, 0.3834, 0.702], ["O", 0.7039, 0.2139, 0.8989], ["Zr", 0.3413, 0.4957, 0.6729], ["O", 0.4127, 0.1579, 0.9103], ["Zr", 0.4813, 0.8099, 0.942], ["O", 0.8316, 0.2811, 0.7032], ["O", 0.1433, 0.8287, 0.9039], ["Zr", 0.5173, 0.1726, 0.8725], ["O", 0.3299, 0.774, 0.7132], ["O", 0.947, 0.9285, 0.7646], ["Zr", 0.6479, 0.6479, 0.9319], ["N", 0.5798, 0.955, 0.6923], ["O", 0.3285, 0.1378, 0.9617], ["O", 0.8103, 0.8196, 0.7055], ["Zr", 0.1445, 0.4967, 0.8511], ["O", 0.0242, 0.2053, 0.7602], ["O", 0.1473, 0.8545, 0.8159], ["O", 0.8298, 0.6658, 0.8497], ["N", 0.8014, 0.1552, 0.7919], ["Er", 0.2127, 0.3536, 0.7813], ["Zr", 0.9418, 0.0049, 0.7219], ["O", 0.4298, 0.9003, 0.9069], ["O", 0.2909, 0.7031, 0.8616], ["O", 0.8197, 0.6713, 0.9598], ["Zr", 0.4673, 0.4379, 0.8646], ["O", 0.2486, 0.394, 0.8609], ["Zr", 0.5003, 0.7772, 0.8732], ["O", 0.6466, 0.8015, 0.9607], ["O", 0.518, 0.0185, 0.7537], ["Zr", 0.6562, 0.1476, 0.6766], ["O", 0.2063, 0.2265, 0.9088], ["O", 0.6529, 0.1374, 0.8449], ["O", 0.8203, 0.8771, 0.8173], ["O", 0.9796, 0.4561, 0.7543], ["Zr", 0.8073, 0.5051, 0.7369], ["O", 0.8742, 0.5224, 0.9058], ["O", 0.4659, 0.9762, 0.9613], ["Zr", 0.3709, 0.3055, 0.9367], ["O", 0.4819, 0.183, 0.8001], ["N", 0.6131, 0.3726, 0.8577], ["Zr", 0.393, 0.8377, 0.6721], ["O", 0.4917, 0.0125, 0.6461], ["O", 0.3433, 0.1833, 0.6508], ["O", 0.95, 0.1173, 0.8961], ["Zr", 0.3205, 0.9742, 0.9326], ["O", 0.991, 0.4987, 0.6491], ["Er", 0.7593, 0.7368, 0.7794], ["O", 0.9471, 0.3689, 0.8672], ["O", 0.3532, 0.6686, 0.6481], ["Zr", 0.1763, 0.0159, 0.6709], ["O", 0.7724, 0.0238, 0.7365], ["Zr", 0.102, 0.8676, 0.7526], ["Zr", 0.5303, 0.3515, 0.6756], ["Zr", 0.1698, 0.5962, 0.7325], ["O", 0.505, 0.4872, 0.9608], ["O", 0.8242, 0.7521, 0.9057], ["O", 0.0456, 0.6204, 0.8464], ["Zr", 0.8122, 0.1489, 0.871], ["O", 0.8311, 0.4375, 0.8158], ["O", 0.0202, 0.1707, 0.696], ["Er", 0.4636, 0.1817, 0.7507], ["O", 0.9935, 0.0057, 0.9598], ["N", 0.8774, 0.2159, 0.9551], ["O", 0.1594, 0.4836, 0.6953], ["Zr", 0.1332, 0.1725, 0.8664], ["N", 0.1743, 0.8303, 0.655], ["O", 0.7084, 0.5086, 0.6974], ["O", 0.5272, 0.6315, 0.8506], ["O", 0.0257, 0.9978, 0.6477], ["Zr", 0.5518, 0.8863, 0.7343], ["O", 0.7045, 0.3101, 0.7581], ["Zr", 0.9759, 0.6956, 0.9326], ["O", 0.0599, 0.9583, 0.8622], ["Zr", 0.8498, 0.2283, 0.7503], ["O", 0.7074, 0.9263, 0.8687], ["O", 0.9611, 0.1525, 0.8419], ["O", 0.3371, 0.2154, 0.8541], ["O", 0.2029, 0.3135, 0.9602], ["O", 0.503, 0.6531, 0.6992], ["Zr", 0.829, 0.4895, 0.8608], ["O", 0.5223, 0.1973, 0.7019], ["Er", 0.0341, 0.6072, 0.7975], ["O", 0.6569, 0.5387, 0.7536], ["Zr", 0.1804, 0.8217, 0.8598], ["N", 0.5109, 0.5059, 0.6502], ["O", 0.1697, 0.3537, 0.6474], ["Zr", 0.6852, 0.7033, 0.6737], ["N", 0.1126, 0.9608, 0.7134], ["Zr", 0.9315, 0.0726, 0.8002], ["O", 0.6626, 0.3266, 0.9595], ["O", 0.2574, 0.0378, 0.7696], ["Zr", 0.4771, 0.5292, 0.7385], ["Zr", 0.9865, 0.6528, 0.6697], ["O", 0.2932, 0.5293, 0.7507], ["O", 0.972, 0.5282, 0.9573], ["Zr", 0.0227, 0.1655, 0.9381], ["Zr", 0.2806, 0.0695, 0.8142], ["O", 0.3593, 0.9967, 0.8505], ["O", 0.8285, 0.1846, 0.6483], ["N", 0.5197, 0.704, 0.9099], ["O", 0.5819, 0.7333, 0.7576], ["O", 0.1502, 0.8325, 0.9594], ["O", 0.5138, 0.4553, 0.9067], ["O", 0.9988, 0.6296, 0.7121], ["O", 0.1456, 0.4841, 0.8091], ["O", 0.9141, 0.6709, 0.7673], ["Zr", 0.9972, 0.311, 0.6752], ["Zr", 0.6875, 0.2428, 0.806], ["O", 0.3217, 0.6639, 0.9611], ["O", 0.6499, 0.3092, 0.6482], ["O", 0.677, 0.8283, 0.6464], ["O", 0.1538, 0.1616, 0.8104], ["Zr", 0.8097, 0.3414, 0.9354], ["Zr", 0.8464, 0.8392, 0.8632], ["O", 0.8393, 0.675, 0.6484], ["O", 0.1791, 0.7364, 0.7623], ["O", 0.3874, 0.3511, 0.7627]]}, "definitions": "The barrier for holes is the channel's valence edge less the insulator's, and that for electrons is the insulator's conduction edge less the channel's. By our own rule, the glass's valence edge passes over one filled level for every 20 anions, which in oxides usually puts it 0.2 to 0.7 eV under the highest, and with nitrogen can put it further. Its conduction edge passes over up to as many empty levels that are spread over fewer than ten atoms.", "run_times": ["r²SCAN and HSE06 on the channel's crystal in our DFT code (4 atoms): 11 s on 16 vCPUs (Intel Xeon).", "melt, quench and vibrations of the glass with PET-MAD, 6 runs (100 atoms): 1,784 to 2,529 s each on 4 vCPUs (AMD EPYC).", "r²SCAN relaxation of the glass in our DFT code, 6 runs (100 atoms): 247 to 504 s each on 16 vCPUs (AMD EPYC, Intel Xeon).", "levels of the glass in our DFT code, once with HSE06 and twice with dielectric-dependent PBE0, 6 runs (100 atoms): 262 to 524 s each on 16 vCPUs (AMD EPYC, Intel Xeon).", "melt and quench of the insulator on the channel with PET-MAD, 10 runs (285 atoms): 792 to 3,002 s each on 16 vCPUs (AMD EPYC, Intel Xeon).", "r²SCAN relaxation of the stack in our DFT code, 10 runs (375 atoms): 328 to 836 s each on 16 vCPUs (AMD EPYC, Intel Xeon)."]}